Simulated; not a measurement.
{"series": "XPS shifts: perfect cells of amorphous InGaZnO₄", "what_changes": "its density, by the room that its melt was given", "about": "These values are gathered from the members' own records, and the series may have further members that aren't given here. A pair of members is compared in the methods that have both. The methods disagree on it if two put it in opposite orders, each by more than any stated margin, and it's otherwise too close to tell if one is within that margin. Signs are counted likewise. A percentage is null where the mean size is within the margin. Agreement between methods doesn't show that they're right.", "quantities": [{"quantity": "the standard deviation over a film of the Ga 2p shift of an atom drawn at random, with the hole, in eV", "methods_and_checks": ["Plane-wave PAW DFT in VASP 6.6.1, with the potentials In_d, Ga_d_GW, Zn, O and H, at 450 eV, in a periodic amorphous cell of about 72 metal atoms, made self-consistent at the one k-point (¼, ¼, ¼). Each run begins with a rough one in PBEsol, which in a charged cell gives a BRMIX warning, as it starts from neutral atoms. Every run is a single point at a structure that r²SCAN relaxed in our DFT code, in a cell that a learned potential had quenched. r²SCAN and LAK are meta-GGAs, and HSE06 is a screened hybrid. A shift is a core electron's binding energy, as XPS sees it, less its element's mean in the perfect cell. An initial-state shift has no hole, and is that of the depth of r²SCAN's 1s level, for the metals too. A shift with the hole comes from the cost in total energy of taking an electron from one atom's O 1s, In 3d, Ga 2p or Zn 2p shell and out of the cell, while the valence electrons relax, without spin, and the atoms and the other core electrons are held. That cost less the 1s level's depth is set against its mean over eight O, or two atoms of that metal, drawn at random from the perfect cell, and the difference is added to the initial-state shift. So a cell's drawn atoms of one element have the same mean shift in every method, and the methods' agreement on the metals is partly by construction. The crystals were relaxed in r²SCAN in VASP, and then run likewise. In, Ga and Zn count as bonded to O within 2.65, 2.35 and 2.5 Å, and to H within 2.45, 2.2 and 2.25, and H to O within 1.3. An initial-state shift can have the wrong sign beside a defect: in our first 450 or so defects, r²SCAN's hole added 0.4 to 1.0 eV at a hydroxyl, and took 0.3 to 1.0 eV from a metal with trapped electrons, 0.2 ± 0.1 from a hydride's metal and 0.1 ± 0.2 from an O beside a vacancy. Beside a charged defect that was alone, with no free carriers, the shifts would be roughly 0.2 eV higher for each positive charge and lower for each negative one, which can be 100% of them, and that isn't added. The few drawn atoms leave the zero of the shifts with a hole unsure by about 0.04 eV, or 8% of a shift of 0.5 eV. In five defects' cells, a cutoff of 600 eV or four k-points moved r²SCAN's shifts by at most 0.01 eV, or 2% of their mean size. Between gases, such shifts were within about 5% of those of PySCF with all electrons, though each metal had only two or three gases. No larger cell was tried, and no second code has repeated a film. Against hydroxyls' measured O 1s shifts in eight crystalline hydroxides and oxyhydroxides, r²SCAN's were 14% (0.16 eV) off on average, mostly too small, which passes our bar of 25%. LAK's and HSE06's were 12% off. In amorphous InGaZnO₄, ZnGa₂O₄ and ZnAl₂O₄, seven separations of O 1s from a metal's line, less the same in that metal's own oxide, were 92% (0.23 eV) off in r²SCAN, which misses that bar, though the sources themselves scatter by 0.1 to 0.3 eV. The shifts of metal–metal bonds in GaSe and InSe had the right sign and were 33% too small, but are too few for a test. No shift at a vacancy or a hydride was checked. The methods share their atoms, so they can agree on a difference that is only the sample's scatter."], "members": [{"member": "5.84 g/cm³, cooled at 10 K/ps", "note": "Over 16 values, with a standard error of about 0.05.", "r²SCAN": 0.25, "LAK": 0.26, "HSE06": 0.26}, {"member": "5.53 g/cm³, cooled at 10 K/ps", "note": "Over 16 values, with a standard error of about 0.05.", "r²SCAN": 0.3, "LAK": 0.31, "HSE06": 0.31}, {"member": "5.24 g/cm³, cooled at 10 K/ps", "note": "Over 16 values, with a standard error of about 0.04.", "r²SCAN": 0.25, "LAK": 0.25, "HSE06": 0.25}, {"member": "4.75 g/cm³, cooled at 10 K/ps", "note": "Over 16 values, with a standard error of about 0.05.", "r²SCAN": 0.26, "LAK": 0.27, "HSE06": 0.28}], "agreement": {"margin": 0.08, "all methods": {"on_each_member's_sign": {"agree": 4, "disagree": 0}, "on_each_pair's_order": {"agree": 0, "disagree": 0, "too_close_to_tell": 6}}, "LAK against r²SCAN": {"on_each_member's_sign": {"agree": 4, "disagree": 0}, "on_each_pair's_order": {"agree": 0, "disagree": 0, "too_close_to_tell": 6}, "mean_difference": 0.0075, "mean_absolute_difference_as_percent_of_the_mean_size": 2.8, "mean_absolute_difference_in_changes_between_members_as_percent_of_their_mean_size": null}, "HSE06 against r²SCAN": {"on_each_member's_sign": {"agree": 4, "disagree": 0}, "on_each_pair's_order": {"agree": 0, "disagree": 0, "too_close_to_tell": 6}, "mean_difference": 0.01, "mean_absolute_difference_as_percent_of_the_mean_size": 3.8, "mean_absolute_difference_in_changes_between_members_as_percent_of_their_mean_size": null}}}, {"quantity": "the standard deviation over a film of the In 3d shift of an atom drawn at random, with the hole, in eV", "methods_and_checks": ["Plane-wave PAW DFT in VASP 6.6.1, with the potentials In_d, Ga_d_GW, Zn, O and H, at 450 eV, in a periodic amorphous cell of about 72 metal atoms, made self-consistent at the one k-point (¼, ¼, ¼). Each run begins with a rough one in PBEsol, which in a charged cell gives a BRMIX warning, as it starts from neutral atoms. Every run is a single point at a structure that r²SCAN relaxed in our DFT code, in a cell that a learned potential had quenched. r²SCAN and LAK are meta-GGAs, and HSE06 is a screened hybrid. A shift is a core electron's binding energy, as XPS sees it, less its element's mean in the perfect cell. An initial-state shift has no hole, and is that of the depth of r²SCAN's 1s level, for the metals too. A shift with the hole comes from the cost in total energy of taking an electron from one atom's O 1s, In 3d, Ga 2p or Zn 2p shell and out of the cell, while the valence electrons relax, without spin, and the atoms and the other core electrons are held. That cost less the 1s level's depth is set against its mean over eight O, or two atoms of that metal, drawn at random from the perfect cell, and the difference is added to the initial-state shift. So a cell's drawn atoms of one element have the same mean shift in every method, and the methods' agreement on the metals is partly by construction. The crystals were relaxed in r²SCAN in VASP, and then run likewise. In, Ga and Zn count as bonded to O within 2.65, 2.35 and 2.5 Å, and to H within 2.45, 2.2 and 2.25, and H to O within 1.3. An initial-state shift can have the wrong sign beside a defect: in our first 450 or so defects, r²SCAN's hole added 0.4 to 1.0 eV at a hydroxyl, and took 0.3 to 1.0 eV from a metal with trapped electrons, 0.2 ± 0.1 from a hydride's metal and 0.1 ± 0.2 from an O beside a vacancy. Beside a charged defect that was alone, with no free carriers, the shifts would be roughly 0.2 eV higher for each positive charge and lower for each negative one, which can be 100% of them, and that isn't added. The few drawn atoms leave the zero of the shifts with a hole unsure by about 0.04 eV, or 8% of a shift of 0.5 eV. In five defects' cells, a cutoff of 600 eV or four k-points moved r²SCAN's shifts by at most 0.01 eV, or 2% of their mean size. Between gases, such shifts were within about 5% of those of PySCF with all electrons, though each metal had only two or three gases. No larger cell was tried, and no second code has repeated a film. Against hydroxyls' measured O 1s shifts in eight crystalline hydroxides and oxyhydroxides, r²SCAN's were 14% (0.16 eV) off on average, mostly too small, which passes our bar of 25%. LAK's and HSE06's were 12% off. In amorphous InGaZnO₄, ZnGa₂O₄ and ZnAl₂O₄, seven separations of O 1s from a metal's line, less the same in that metal's own oxide, were 92% (0.23 eV) off in r²SCAN, which misses that bar, though the sources themselves scatter by 0.1 to 0.3 eV. The shifts of metal–metal bonds in GaSe and InSe had the right sign and were 33% too small, but are too few for a test. No shift at a vacancy or a hydride was checked. The methods share their atoms, so they can agree on a difference that is only the sample's scatter."], "members": [{"member": "5.84 g/cm³, cooled at 10 K/ps", "note": "Over 16 values, with a standard error of about 0.05.", "r²SCAN": 0.29, "LAK": 0.31, "HSE06": 0.31}, {"member": "5.53 g/cm³, cooled at 10 K/ps", "note": "Over 16 values, with a standard error of about 0.03.", "r²SCAN": 0.19, "LAK": 0.18, "HSE06": 0.2}, {"member": "5.24 g/cm³, cooled at 10 K/ps", "note": "Over 16 values, with a standard error of about 0.04.", "r²SCAN": 0.25, "LAK": 0.25, "HSE06": 0.26}, {"member": "4.75 g/cm³, cooled at 10 K/ps", "note": "Over 16 values, with a standard error of about 0.05.", "r²SCAN": 0.26, "LAK": 0.26, "HSE06": 0.28}], "agreement": {"margin": 0.08, "all methods": {"on_each_member's_sign": {"agree": 4, "disagree": 0}, "on_each_pair's_order": {"agree": 1, "disagree": 0, "too_close_to_tell": 5}}, "LAK against r²SCAN": {"on_each_member's_sign": {"agree": 4, "disagree": 0}, "on_each_pair's_order": {"agree": 1, "disagree": 0, "too_close_to_tell": 5}, "mean_difference": 0.0025, "mean_absolute_difference_as_percent_of_the_mean_size": 3.0, "mean_absolute_difference_in_changes_between_members_as_percent_of_their_mean_size": null}, "HSE06 against r²SCAN": {"on_each_member's_sign": {"agree": 4, "disagree": 0}, "on_each_pair's_order": {"agree": 1, "disagree": 0, "too_close_to_tell": 5}, "mean_difference": 0.015, "mean_absolute_difference_as_percent_of_the_mean_size": 6.1, "mean_absolute_difference_in_changes_between_members_as_percent_of_their_mean_size": null}}}, {"quantity": "the standard deviation over a film of the O 1s shift of an atom drawn at random, with the hole, in eV", "methods_and_checks": ["Plane-wave PAW DFT in VASP 6.6.1, with the potentials In_d, Ga_d_GW, Zn, O and H, at 450 eV, in a periodic amorphous cell of about 72 metal atoms, made self-consistent at the one k-point (¼, ¼, ¼). Each run begins with a rough one in PBEsol, which in a charged cell gives a BRMIX warning, as it starts from neutral atoms. Every run is a single point at a structure that r²SCAN relaxed in our DFT code, in a cell that a learned potential had quenched. r²SCAN and LAK are meta-GGAs, and HSE06 is a screened hybrid. A shift is a core electron's binding energy, as XPS sees it, less its element's mean in the perfect cell. An initial-state shift has no hole, and is that of the depth of r²SCAN's 1s level, for the metals too. A shift with the hole comes from the cost in total energy of taking an electron from one atom's O 1s, In 3d, Ga 2p or Zn 2p shell and out of the cell, while the valence electrons relax, without spin, and the atoms and the other core electrons are held. That cost less the 1s level's depth is set against its mean over eight O, or two atoms of that metal, drawn at random from the perfect cell, and the difference is added to the initial-state shift. So a cell's drawn atoms of one element have the same mean shift in every method, and the methods' agreement on the metals is partly by construction. The crystals were relaxed in r²SCAN in VASP, and then run likewise. In, Ga and Zn count as bonded to O within 2.65, 2.35 and 2.5 Å, and to H within 2.45, 2.2 and 2.25, and H to O within 1.3. An initial-state shift can have the wrong sign beside a defect: in our first 450 or so defects, r²SCAN's hole added 0.4 to 1.0 eV at a hydroxyl, and took 0.3 to 1.0 eV from a metal with trapped electrons, 0.2 ± 0.1 from a hydride's metal and 0.1 ± 0.2 from an O beside a vacancy. Beside a charged defect that was alone, with no free carriers, the shifts would be roughly 0.2 eV higher for each positive charge and lower for each negative one, which can be 100% of them, and that isn't added. The few drawn atoms leave the zero of the shifts with a hole unsure by about 0.04 eV, or 8% of a shift of 0.5 eV. In five defects' cells, a cutoff of 600 eV or four k-points moved r²SCAN's shifts by at most 0.01 eV, or 2% of their mean size. Between gases, such shifts were within about 5% of those of PySCF with all electrons, though each metal had only two or three gases. No larger cell was tried, and no second code has repeated a film. Against hydroxyls' measured O 1s shifts in eight crystalline hydroxides and oxyhydroxides, r²SCAN's were 14% (0.16 eV) off on average, mostly too small, which passes our bar of 25%. LAK's and HSE06's were 12% off. In amorphous InGaZnO₄, ZnGa₂O₄ and ZnAl₂O₄, seven separations of O 1s from a metal's line, less the same in that metal's own oxide, were 92% (0.23 eV) off in r²SCAN, which misses that bar, though the sources themselves scatter by 0.1 to 0.3 eV. The shifts of metal–metal bonds in GaSe and InSe had the right sign and were 33% too small, but are too few for a test. No shift at a vacancy or a hydride was checked. The methods share their atoms, so they can agree on a difference that is only the sample's scatter."], "members": [{"member": "5.84 g/cm³, cooled at 10 K/ps", "note": "Over 64 values, with a standard error of about 0.04.", "r²SCAN": 0.45, "LAK": 0.46, "HSE06": 0.47}, {"member": "5.53 g/cm³, cooled at 10 K/ps", "note": "Over 64 values, with a standard error of about 0.03.", "r²SCAN": 0.36, "LAK": 0.36, "HSE06": 0.37}, {"member": "5.24 g/cm³, cooled at 10 K/ps", "note": "Over 64 values, with a standard error of about 0.04.", "r²SCAN": 0.41, "LAK": 0.41, "HSE06": 0.42}, {"member": "4.75 g/cm³, cooled at 10 K/ps", "note": "Over 64 values, with a standard error of about 0.03.", "r²SCAN": 0.37, "LAK": 0.37, "HSE06": 0.38}], "agreement": {"margin": 0.06, "all methods": {"on_each_member's_sign": {"agree": 4, "disagree": 0}, "on_each_pair's_order": {"agree": 2, "disagree": 0, "too_close_to_tell": 4}}, "LAK against r²SCAN": {"on_each_member's_sign": {"agree": 4, "disagree": 0}, "on_each_pair's_order": {"agree": 2, "disagree": 0, "too_close_to_tell": 4}, "mean_difference": 0.0025, "mean_absolute_difference_as_percent_of_the_mean_size": 0.6, "mean_absolute_difference_in_changes_between_members_as_percent_of_their_mean_size": null}, "HSE06 against r²SCAN": {"on_each_member's_sign": {"agree": 4, "disagree": 0}, "on_each_pair's_order": {"agree": 2, "disagree": 0, "too_close_to_tell": 4}, "mean_difference": 0.0125, "mean_absolute_difference_as_percent_of_the_mean_size": 3.1, "mean_absolute_difference_in_changes_between_members_as_percent_of_their_mean_size": null}}}, {"quantity": "the standard deviation over a film of the Zn 2p shift of an atom drawn at random, with the hole, in eV", "methods_and_checks": ["Plane-wave PAW DFT in VASP 6.6.1, with the potentials In_d, Ga_d_GW, Zn, O and H, at 450 eV, in a periodic amorphous cell of about 72 metal atoms, made self-consistent at the one k-point (¼, ¼, ¼). Each run begins with a rough one in PBEsol, which in a charged cell gives a BRMIX warning, as it starts from neutral atoms. Every run is a single point at a structure that r²SCAN relaxed in our DFT code, in a cell that a learned potential had quenched. r²SCAN and LAK are meta-GGAs, and HSE06 is a screened hybrid. A shift is a core electron's binding energy, as XPS sees it, less its element's mean in the perfect cell. An initial-state shift has no hole, and is that of the depth of r²SCAN's 1s level, for the metals too. A shift with the hole comes from the cost in total energy of taking an electron from one atom's O 1s, In 3d, Ga 2p or Zn 2p shell and out of the cell, while the valence electrons relax, without spin, and the atoms and the other core electrons are held. That cost less the 1s level's depth is set against its mean over eight O, or two atoms of that metal, drawn at random from the perfect cell, and the difference is added to the initial-state shift. So a cell's drawn atoms of one element have the same mean shift in every method, and the methods' agreement on the metals is partly by construction. The crystals were relaxed in r²SCAN in VASP, and then run likewise. In, Ga and Zn count as bonded to O within 2.65, 2.35 and 2.5 Å, and to H within 2.45, 2.2 and 2.25, and H to O within 1.3. An initial-state shift can have the wrong sign beside a defect: in our first 450 or so defects, r²SCAN's hole added 0.4 to 1.0 eV at a hydroxyl, and took 0.3 to 1.0 eV from a metal with trapped electrons, 0.2 ± 0.1 from a hydride's metal and 0.1 ± 0.2 from an O beside a vacancy. Beside a charged defect that was alone, with no free carriers, the shifts would be roughly 0.2 eV higher for each positive charge and lower for each negative one, which can be 100% of them, and that isn't added. The few drawn atoms leave the zero of the shifts with a hole unsure by about 0.04 eV, or 8% of a shift of 0.5 eV. In five defects' cells, a cutoff of 600 eV or four k-points moved r²SCAN's shifts by at most 0.01 eV, or 2% of their mean size. Between gases, such shifts were within about 5% of those of PySCF with all electrons, though each metal had only two or three gases. No larger cell was tried, and no second code has repeated a film. Against hydroxyls' measured O 1s shifts in eight crystalline hydroxides and oxyhydroxides, r²SCAN's were 14% (0.16 eV) off on average, mostly too small, which passes our bar of 25%. LAK's and HSE06's were 12% off. In amorphous InGaZnO₄, ZnGa₂O₄ and ZnAl₂O₄, seven separations of O 1s from a metal's line, less the same in that metal's own oxide, were 92% (0.23 eV) off in r²SCAN, which misses that bar, though the sources themselves scatter by 0.1 to 0.3 eV. The shifts of metal–metal bonds in GaSe and InSe had the right sign and were 33% too small, but are too few for a test. No shift at a vacancy or a hydride was checked. The methods share their atoms, so they can agree on a difference that is only the sample's scatter."], "members": [{"member": "5.84 g/cm³, cooled at 10 K/ps", "note": "Over 16 values, with a standard error of about 0.06.", "r²SCAN": 0.32, "LAK": 0.34, "HSE06": 0.33}, {"member": "5.53 g/cm³, cooled at 10 K/ps", "note": "Over 16 values, with a standard error of about 0.04.", "r²SCAN": 0.21, "LAK": 0.22, "HSE06": 0.21}, {"member": "5.24 g/cm³, cooled at 10 K/ps", "note": "Over 16 values, with a standard error of about 0.07.", "r²SCAN": 0.37, "LAK": 0.37, "HSE06": 0.38}, {"member": "4.75 g/cm³, cooled at 10 K/ps", "note": "Over 16 values, with a standard error of about 0.08.", "r²SCAN": 0.43, "LAK": 0.43, "HSE06": 0.44}], "agreement": {"margin": 0.11, "all methods": {"on_each_member's_sign": {"agree": 4, "disagree": 0}, "on_each_pair's_order": {"agree": 2, "disagree": 0, "too_close_to_tell": 4}}, "LAK against r²SCAN": {"on_each_member's_sign": {"agree": 4, "disagree": 0}, "on_each_pair's_order": {"agree": 2, "disagree": 0, "too_close_to_tell": 4}, "mean_difference": 0.0075, "mean_absolute_difference_as_percent_of_the_mean_size": 2.3, "mean_absolute_difference_in_changes_between_members_as_percent_of_their_mean_size": 9.9}, "HSE06 against r²SCAN": {"on_each_member's_sign": {"agree": 4, "disagree": 0}, "on_each_pair's_order": {"agree": 2, "disagree": 0, "too_close_to_tell": 4}, "mean_difference": 0.0075, "mean_absolute_difference_as_percent_of_the_mean_size": 2.3, "mean_absolute_difference_in_changes_between_members_as_percent_of_their_mean_size": 4.2}}}, {"quantity": "the mean over a film of the binding energy of O 1s less Ga 2p's, less the same in crystalline β-Ga₂O₃, in eV", "methods_and_checks": ["Plane-wave PAW DFT in VASP 6.6.1, with the potentials In_d, Ga_d_GW, Zn, O and H, at 450 eV, in a periodic amorphous cell of about 72 metal atoms, made self-consistent at the one k-point (¼, ¼, ¼). Each run begins with a rough one in PBEsol, which in a charged cell gives a BRMIX warning, as it starts from neutral atoms. Every run is a single point at a structure that r²SCAN relaxed in our DFT code, in a cell that a learned potential had quenched. r²SCAN and LAK are meta-GGAs, and HSE06 is a screened hybrid. A shift is a core electron's binding energy, as XPS sees it, less its element's mean in the perfect cell. An initial-state shift has no hole, and is that of the depth of r²SCAN's 1s level, for the metals too. A shift with the hole comes from the cost in total energy of taking an electron from one atom's O 1s, In 3d, Ga 2p or Zn 2p shell and out of the cell, while the valence electrons relax, without spin, and the atoms and the other core electrons are held. That cost less the 1s level's depth is set against its mean over eight O, or two atoms of that metal, drawn at random from the perfect cell, and the difference is added to the initial-state shift. So a cell's drawn atoms of one element have the same mean shift in every method, and the methods' agreement on the metals is partly by construction. The crystals were relaxed in r²SCAN in VASP, and then run likewise. In, Ga and Zn count as bonded to O within 2.65, 2.35 and 2.5 Å, and to H within 2.45, 2.2 and 2.25, and H to O within 1.3. An initial-state shift can have the wrong sign beside a defect: in our first 450 or so defects, r²SCAN's hole added 0.4 to 1.0 eV at a hydroxyl, and took 0.3 to 1.0 eV from a metal with trapped electrons, 0.2 ± 0.1 from a hydride's metal and 0.1 ± 0.2 from an O beside a vacancy. Beside a charged defect that was alone, with no free carriers, the shifts would be roughly 0.2 eV higher for each positive charge and lower for each negative one, which can be 100% of them, and that isn't added. The few drawn atoms leave the zero of the shifts with a hole unsure by about 0.04 eV, or 8% of a shift of 0.5 eV. In five defects' cells, a cutoff of 600 eV or four k-points moved r²SCAN's shifts by at most 0.01 eV, or 2% of their mean size. Between gases, such shifts were within about 5% of those of PySCF with all electrons, though each metal had only two or three gases. No larger cell was tried, and no second code has repeated a film. Against hydroxyls' measured O 1s shifts in eight crystalline hydroxides and oxyhydroxides, r²SCAN's were 14% (0.16 eV) off on average, mostly too small, which passes our bar of 25%. LAK's and HSE06's were 12% off. In amorphous InGaZnO₄, ZnGa₂O₄ and ZnAl₂O₄, seven separations of O 1s from a metal's line, less the same in that metal's own oxide, were 92% (0.23 eV) off in r²SCAN, which misses that bar, though the sources themselves scatter by 0.1 to 0.3 eV. The shifts of metal–metal bonds in GaSe and InSe had the right sign and were 33% too small, but are too few for a test. No shift at a vacancy or a hydride was checked. The methods share their atoms, so they can agree on a difference that is only the sample's scatter."], "members": [{"member": "5.84 g/cm³, cooled at 10 K/ps", "note": "Over 8 values, with a standard error of about 0.03.", "r²SCAN": -0.25, "LAK": -0.24, "HSE06": -0.25}, {"member": "5.53 g/cm³, cooled at 10 K/ps", "note": "Over 8 values, with a standard error of about 0.03.", "r²SCAN": -0.27, "LAK": -0.24, "HSE06": -0.27}, {"member": "5.24 g/cm³, cooled at 10 K/ps", "note": "Over 8 values, with a standard error of about 0.02.", "r²SCAN": -0.23, "LAK": -0.2, "HSE06": -0.23}, {"member": "4.75 g/cm³, cooled at 10 K/ps", "note": "Over 8 values, with a standard error of about 0.02.", "r²SCAN": -0.25, "LAK": -0.21, "HSE06": -0.26}], "agreement": {"margin": 0.04, "all methods": {"on_each_member's_sign": {"agree": 4, "disagree": 0}, "on_each_pair's_order": {"agree": 0, "disagree": 0, "too_close_to_tell": 6}}, "LAK against r²SCAN": {"on_each_member's_sign": {"agree": 4, "disagree": 0}, "on_each_pair's_order": {"agree": 0, "disagree": 0, "too_close_to_tell": 6}, "mean_difference": 0.0275, "mean_absolute_difference_as_percent_of_the_mean_size": 11.0, "mean_absolute_difference_in_changes_between_members_as_percent_of_their_mean_size": null}, "HSE06 against r²SCAN": {"on_each_member's_sign": {"agree": 4, "disagree": 0}, "on_each_pair's_order": {"agree": 0, "disagree": 0, "too_close_to_tell": 6}, "mean_difference": -0.0025, "mean_absolute_difference_as_percent_of_the_mean_size": 1.0, "mean_absolute_difference_in_changes_between_members_as_percent_of_their_mean_size": null}}}, {"quantity": "the mean over a film of the binding energy of O 1s less In 3d's, less the same in crystalline In₂O₃, in eV", "methods_and_checks": ["Plane-wave PAW DFT in VASP 6.6.1, with the potentials In_d, Ga_d_GW, Zn, O and H, at 450 eV, in a periodic amorphous cell of about 72 metal atoms, made self-consistent at the one k-point (¼, ¼, ¼). Each run begins with a rough one in PBEsol, which in a charged cell gives a BRMIX warning, as it starts from neutral atoms. Every run is a single point at a structure that r²SCAN relaxed in our DFT code, in a cell that a learned potential had quenched. r²SCAN and LAK are meta-GGAs, and HSE06 is a screened hybrid. A shift is a core electron's binding energy, as XPS sees it, less its element's mean in the perfect cell. An initial-state shift has no hole, and is that of the depth of r²SCAN's 1s level, for the metals too. A shift with the hole comes from the cost in total energy of taking an electron from one atom's O 1s, In 3d, Ga 2p or Zn 2p shell and out of the cell, while the valence electrons relax, without spin, and the atoms and the other core electrons are held. That cost less the 1s level's depth is set against its mean over eight O, or two atoms of that metal, drawn at random from the perfect cell, and the difference is added to the initial-state shift. So a cell's drawn atoms of one element have the same mean shift in every method, and the methods' agreement on the metals is partly by construction. The crystals were relaxed in r²SCAN in VASP, and then run likewise. In, Ga and Zn count as bonded to O within 2.65, 2.35 and 2.5 Å, and to H within 2.45, 2.2 and 2.25, and H to O within 1.3. An initial-state shift can have the wrong sign beside a defect: in our first 450 or so defects, r²SCAN's hole added 0.4 to 1.0 eV at a hydroxyl, and took 0.3 to 1.0 eV from a metal with trapped electrons, 0.2 ± 0.1 from a hydride's metal and 0.1 ± 0.2 from an O beside a vacancy. Beside a charged defect that was alone, with no free carriers, the shifts would be roughly 0.2 eV higher for each positive charge and lower for each negative one, which can be 100% of them, and that isn't added. The few drawn atoms leave the zero of the shifts with a hole unsure by about 0.04 eV, or 8% of a shift of 0.5 eV. In five defects' cells, a cutoff of 600 eV or four k-points moved r²SCAN's shifts by at most 0.01 eV, or 2% of their mean size. Between gases, such shifts were within about 5% of those of PySCF with all electrons, though each metal had only two or three gases. No larger cell was tried, and no second code has repeated a film. Against hydroxyls' measured O 1s shifts in eight crystalline hydroxides and oxyhydroxides, r²SCAN's were 14% (0.16 eV) off on average, mostly too small, which passes our bar of 25%. LAK's and HSE06's were 12% off. In amorphous InGaZnO₄, ZnGa₂O₄ and ZnAl₂O₄, seven separations of O 1s from a metal's line, less the same in that metal's own oxide, were 92% (0.23 eV) off in r²SCAN, which misses that bar, though the sources themselves scatter by 0.1 to 0.3 eV. The shifts of metal–metal bonds in GaSe and InSe had the right sign and were 33% too small, but are too few for a test. No shift at a vacancy or a hydride was checked. The methods share their atoms, so they can agree on a difference that is only the sample's scatter."], "members": [{"member": "5.84 g/cm³, cooled at 10 K/ps", "note": "Over 8 values, with a standard error of about 0.03.", "r²SCAN": 0.14, "LAK": 0.14, "HSE06": 0.11}, {"member": "5.53 g/cm³, cooled at 10 K/ps", "note": "Over 8 values, with a standard error of about 0.04.", "r²SCAN": 0.18, "LAK": 0.18, "HSE06": 0.15}, {"member": "5.24 g/cm³, cooled at 10 K/ps", "note": "Over 8 values, with a standard error of about 0.04.", "r²SCAN": 0.16, "LAK": 0.16, "HSE06": 0.13}, {"member": "4.75 g/cm³, cooled at 10 K/ps", "note": "Over 8 values, with a standard error of about 0.02.", "r²SCAN": 0.11, "LAK": 0.14, "HSE06": 0.07}], "agreement": {"margin": 0.05, "all methods": {"on_each_member's_sign": {"agree": 4, "disagree": 0}, "on_each_pair's_order": {"agree": 0, "disagree": 0, "too_close_to_tell": 6}}, "LAK against r²SCAN": {"on_each_member's_sign": {"agree": 4, "disagree": 0}, "on_each_pair's_order": {"agree": 0, "disagree": 0, "too_close_to_tell": 6}, "mean_difference": 0.0075, "mean_absolute_difference_as_percent_of_the_mean_size": 5.1, "mean_absolute_difference_in_changes_between_members_as_percent_of_their_mean_size": null}, "HSE06 against r²SCAN": {"on_each_member's_sign": {"agree": 4, "disagree": 0}, "on_each_pair's_order": {"agree": 1, "disagree": 0, "too_close_to_tell": 5}, "mean_difference": -0.0325, "mean_absolute_difference_as_percent_of_the_mean_size": 22.0, "mean_absolute_difference_in_changes_between_members_as_percent_of_their_mean_size": null}}}, {"quantity": "the mean over a film of the binding energy of O 1s less Zn 2p's, less the same in crystalline ZnO, in eV", "methods_and_checks": ["Plane-wave PAW DFT in VASP 6.6.1, with the potentials In_d, Ga_d_GW, Zn, O and H, at 450 eV, in a periodic amorphous cell of about 72 metal atoms, made self-consistent at the one k-point (¼, ¼, ¼). Each run begins with a rough one in PBEsol, which in a charged cell gives a BRMIX warning, as it starts from neutral atoms. Every run is a single point at a structure that r²SCAN relaxed in our DFT code, in a cell that a learned potential had quenched. r²SCAN and LAK are meta-GGAs, and HSE06 is a screened hybrid. A shift is a core electron's binding energy, as XPS sees it, less its element's mean in the perfect cell. An initial-state shift has no hole, and is that of the depth of r²SCAN's 1s level, for the metals too. A shift with the hole comes from the cost in total energy of taking an electron from one atom's O 1s, In 3d, Ga 2p or Zn 2p shell and out of the cell, while the valence electrons relax, without spin, and the atoms and the other core electrons are held. That cost less the 1s level's depth is set against its mean over eight O, or two atoms of that metal, drawn at random from the perfect cell, and the difference is added to the initial-state shift. So a cell's drawn atoms of one element have the same mean shift in every method, and the methods' agreement on the metals is partly by construction. The crystals were relaxed in r²SCAN in VASP, and then run likewise. In, Ga and Zn count as bonded to O within 2.65, 2.35 and 2.5 Å, and to H within 2.45, 2.2 and 2.25, and H to O within 1.3. An initial-state shift can have the wrong sign beside a defect: in our first 450 or so defects, r²SCAN's hole added 0.4 to 1.0 eV at a hydroxyl, and took 0.3 to 1.0 eV from a metal with trapped electrons, 0.2 ± 0.1 from a hydride's metal and 0.1 ± 0.2 from an O beside a vacancy. Beside a charged defect that was alone, with no free carriers, the shifts would be roughly 0.2 eV higher for each positive charge and lower for each negative one, which can be 100% of them, and that isn't added. The few drawn atoms leave the zero of the shifts with a hole unsure by about 0.04 eV, or 8% of a shift of 0.5 eV. In five defects' cells, a cutoff of 600 eV or four k-points moved r²SCAN's shifts by at most 0.01 eV, or 2% of their mean size. Between gases, such shifts were within about 5% of those of PySCF with all electrons, though each metal had only two or three gases. No larger cell was tried, and no second code has repeated a film. Against hydroxyls' measured O 1s shifts in eight crystalline hydroxides and oxyhydroxides, r²SCAN's were 14% (0.16 eV) off on average, mostly too small, which passes our bar of 25%. LAK's and HSE06's were 12% off. In amorphous InGaZnO₄, ZnGa₂O₄ and ZnAl₂O₄, seven separations of O 1s from a metal's line, less the same in that metal's own oxide, were 92% (0.23 eV) off in r²SCAN, which misses that bar, though the sources themselves scatter by 0.1 to 0.3 eV. The shifts of metal–metal bonds in GaSe and InSe had the right sign and were 33% too small, but are too few for a test. No shift at a vacancy or a hydride was checked. The methods share their atoms, so they can agree on a difference that is only the sample's scatter."], "members": [{"member": "5.84 g/cm³, cooled at 10 K/ps", "note": "Over 8 values, with a standard error of about 0.04.", "r²SCAN": -0.35, "LAK": -0.33, "HSE06": -0.31}, {"member": "5.53 g/cm³, cooled at 10 K/ps", "note": "Over 8 values, with a standard error of about 0.04.", "r²SCAN": -0.31, "LAK": -0.28, "HSE06": -0.27}, {"member": "5.24 g/cm³, cooled at 10 K/ps", "note": "Over 8 values, with a standard error of about 0.04.", "r²SCAN": -0.31, "LAK": -0.28, "HSE06": -0.28}, {"member": "4.75 g/cm³, cooled at 10 K/ps", "note": "Over 8 values, with a standard error of about 0.03.", "r²SCAN": -0.35, "LAK": -0.29, "HSE06": -0.31}], "agreement": {"margin": 0.06, "all methods": {"on_each_member's_sign": {"agree": 4, "disagree": 0}, "on_each_pair's_order": {"agree": 0, "disagree": 0, "too_close_to_tell": 6}}, "LAK against r²SCAN": {"on_each_member's_sign": {"agree": 4, "disagree": 0}, "on_each_pair's_order": {"agree": 0, "disagree": 0, "too_close_to_tell": 6}, "mean_difference": 0.035, "mean_absolute_difference_as_percent_of_the_mean_size": 10.6, "mean_absolute_difference_in_changes_between_members_as_percent_of_their_mean_size": null}, "HSE06 against r²SCAN": {"on_each_member's_sign": {"agree": 4, "disagree": 0}, "on_each_pair's_order": {"agree": 0, "disagree": 0, "too_close_to_tell": 6}, "mean_difference": 0.0375, "mean_absolute_difference_as_percent_of_the_mean_size": 11.4, "mean_absolute_difference_in_changes_between_members_as_percent_of_their_mean_size": null}}}]}